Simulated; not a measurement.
{"formula": "Ag2HgGeO4", "space_group": "Fmm2", "property": "Raman spectrum", "method": {"name": "harmonic modes at Γ, from force constants by perturbation theory in r²SCAN", "program": "The DFT code, with our own scripts for the modes and their symmetries", "known_error": "In our tests on 8 metals, half of 23 measured Raman lines were met within 2.1%, but three were 13 to 15% off."}, "notes": ["Only a few kinds of bond are examined in naming a mode's motion, so it may also stretch others.", "The lines' areas aren't calculated.", "A negative frequency is an imaginary one.", "The k-points can move a metal's low modes far: in our tests a denser mesh raised one by half in one metal, and made a large imaginary one real in another.", "Wavevectors q are in the reciprocal axes of the conventional cell.", "The values leave out spin–orbit coupling.", "The remaining notes are on the crystal's structure and ground state.", "r²SCAN puts Cu's and Ag's filled d levels too high, so such a compound's gap is typically 0.8 to 1.5 eV too narrow, and can close."], "caution": "Some of these results are doubtful; see the notes after them.", "values": {"lines_allowed_by_symmetry": 21, "strongest_line_cm-1": null, "strongest_line_percent_of_area": null, "strongest_line_efficiency_1e-9_per_cm_per_sr": null, "total_efficiency_1e-9_per_cm_per_sr": null, "lines": [{"frequency_cm-1": -18, "symmetry": "B2", "kinetic_energy_and_motion": "Ag 59%, Hg 34%"}, {"frequency_cm-1": 9, "symmetry": "B1", "kinetic_energy_and_motion": "Ag 63%, Hg 32%"}, {"frequency_cm-1": 32, "symmetry": "B2", "kinetic_energy_and_motion": "Ag 90%"}, {"frequency_cm-1": 39, "symmetry": "B1", "kinetic_energy_and_motion": "Ag 81%"}, {"frequency_cm-1": 42, "symmetry": "A1", "kinetic_energy_and_motion": "Hg 61%, Ge 19%"}, {"frequency_cm-1": 85, "symmetry": "A2", "kinetic_energy_and_motion": "Ag 96%"}, {"frequency_cm-1": 125, "symmetry": "B1", "kinetic_energy_and_motion": "O 38%, Ge 26%, Hg 23%; shifts GeO₄ groups"}, {"frequency_cm-1": 163, "symmetry": "B2", "kinetic_energy_and_motion": "O 45%, Ge 29%, Hg 16%"}, {"frequency_cm-1": 174, "symmetry": "A1", "kinetic_energy_and_motion": "Ag 48%, Ge 31%, O 19%"}, {"frequency_cm-1": 244, "symmetry": "B1", "kinetic_energy_and_motion": "O 84%; turns GeO₄ groups"}, {"frequency_cm-1": 255, "symmetry": "A2", "kinetic_energy_and_motion": "O 100%; turns GeO₄ groups"}, {"frequency_cm-1": 306, "symmetry": "B2", "kinetic_energy_and_motion": "O 59%, Ge 37%; bends GeO₄ groups"}, {"frequency_cm-1": 321, "symmetry": "B1", "kinetic_energy_and_motion": "O 77%, Ge 21%; bends GeO₄ groups"}, {"frequency_cm-1": 351, "symmetry": "A2", "kinetic_energy_and_motion": "O 96%; bends GeO₄ groups"}, {"frequency_cm-1": 372, "symmetry": "A1", "kinetic_energy_and_motion": "O 83%, Ge 16%; bends GeO₄ groups"}, {"frequency_cm-1": 374, "symmetry": "B2", "kinetic_energy_and_motion": "O 91%; turns GeO₄ groups"}, {"frequency_cm-1": 422, "symmetry": "A1", "kinetic_energy_and_motion": "O 96%; bends GeO₄ groups"}, {"frequency_cm-1": 652, "symmetry": "B2", "kinetic_energy_and_motion": "O 86%; stretches Ge–O antisymmetrically"}, {"frequency_cm-1": 691, "symmetry": "A1", "kinetic_energy_and_motion": "O 83%, Ge 17%; stretches Ge–O antisymmetrically"}, {"frequency_cm-1": 698, "symmetry": "B1", "kinetic_energy_and_motion": "O 80%, Ge 20%; stretches Ge–O antisymmetrically"}, {"frequency_cm-1": 733, "symmetry": "A1", "kinetic_energy_and_motion": "O 100%; stretches Ge–O symmetrically"}], "optical_modes_by_where_symmetry_allows_them": {"Raman": "3A2", "Raman and infrared": "6A1 + 6B1 + 6B2"}}, "structure": {"cell": {"a": 6.661, "b": 6.844, "c": 10.677}, "sites": [["Ag", "8b", 0.25, 0.25, 0], ["Hg", "4a", 0, 0, 0.2181], ["Ge", "4a", 0, 0, 0.7631], ["O", "8c", 0, 0.201, 0.658], ["O", "8d", 0.2179, 0, 0.8548]], "relaxed_in": "r²SCAN", "starting_structure": "a calculated one from the Alexandria database"}, "ground_state": {"method": "r²SCAN", "program": "dft", "energy_above_hull_meV_per_atom": 72, "magnetic_order": "none"}, "notes_on_the_results": {"notes": ["In r²SCAN the crystal has no gap, so any laser would be in resonance.", "The lowest frequency is too near zero to tell whether the crystal would distort, since for such a vibration a real one under 60 cm⁻¹ can't be told from an imaginary one.", "Its harmonic spectrum, by frozen waves, has a mode of 34i cm⁻¹ at the zone-boundary point q = (0, 0, 1), so the crystal may distort at 0 K, and all of this is for the undistorted structure."]}, "run_times": {"this_property": ["r²SCAN DFPT Γ-point phonons with their ground state (8 atoms, 768 k-points): 12 min on 16 vCPUs (AMD EPYC)."]}}